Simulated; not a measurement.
{"conductor": "Ru (hcp)", "boundary": "(10-12)[1-210] symmetric tilt boundary", "disorientation_deg": 85, "series": ["The resistance of grain boundaries in Ru (hcp): symmetric tilt about [1-210]", "The resistance of grain boundaries in Ru (hcp): twins by 180° about the boundary's normal", "The resistance of the (10-12)[1-210] symmetric tilt boundary in hcp conductors"], "method": "Landauer transmission at zero bias between two semi-infinite perfect crystals, from plane-wave PAW DFT in our DFT code, in r²SCAN, PBEsol and LAK (the meta-GGA of Lebeda, Aschebrock and Kümmel), all on one structure. The junction's potential comes from a slab of 62 atoms, with about 15 Å or more of each crystal, k-points that span 38 Å or more, a Gaussian smearing of 0.1 eV and no search for lower electronic states. The program then solved that slab again with Fermi–Dirac occupations at 300 K, on k-points that it chose for an error of 1% in the resistance (105 inequivalent ones in r²SCAN, where the table of runs counts the first run's). Each crystal's potential comes from a bulk run of its own. The plane waves fade out smoothly around 450 eV in r²SCAN, 360 eV in PBEsol and 570 eV in LAK. The conductance per area, G, is averaged over the electrons' energies at 300 K, with the atoms at rest, and is summed over 726 inequivalent k-points in r²SCAN, which the program refined. With G₁ and G₂ the perfect crystals' ballistic conductances, the specific resistance is 1/G − (1/G₁ + 1/G₂)/2, a formula that takes the arriving electrons' directions to be randomised. 1 fΩ m² is 10⁻¹⁵ Ω m².", "structure_found_by": "The clean boundary is flat, ordered and at 0 K. 2,447 trials on interatomic potentials, ranked by the learned potential PET-MAD, proposed its forms. r²SCAN relaxed the best in a periodic bicrystal, whose boundaries are about 13 Å apart, and this is the lowest that ended soundly, or the simplest that ties with it. It was then set between two perfect crystals at r²SCAN's lattice, which were held at the offset of that bicrystal's grains, and r²SCAN relaxed the 19 Å between them again, in a slab with about 7 Å or more of each.", "tests": "On 15 ordered grain boundaries in 11 conductors, 25 Å of each crystal in the slab changed the resistance by at most 0.5%. Relaxing a region about 10 Å thicker around each of those boundaries changed its resistance by at most 2%. As a second code, SIESTA with TBtrans repeated 200 of our smaller ordered boundaries in PBEsol, on the same structures and by the same formula. Of those, 95 had a guest, and 183 were drawn at random. It gave no result on 2 more. Our DFT code's whole resistance differed from SIESTA's by a median 1.3%, and by at most 20%.", "lab_check": "This method missed its lab check. As a share of what measured polycrystals show for each boundary crossed, which is itself uncertain by up to twofold, the median resistance of clean coincidence boundaries was about 90% in Al, 20% in Cu and 20% in Ni. Against less certain measurements it was about 50% in Au and 80% in Mo. Aluminium's coherent twin resisted 9 times as much as in its one measurement, in each of two programs. Earlier studies by this method missed too, as real boundaries in bulk metals resisted more than the calculated ones.", "doubts": ["Some of these results are doubtful; see the notes after them."], "results": {"r²SCAN": {"specific_resistance_fOhm_m2": 0.544, "conductance_per_fOhm_m2": 0.895, "perfect_crystal's_ballistic_conductance_per_fOhm_m2": 1.74, "percent_of_channels_reflected": 48.6, "program's_estimate_of_the_k_sum's_error_in_the_conductance_percent": 0.8}, "PBEsol": {"specific_resistance_fOhm_m2": 0.543, "conductance_per_fOhm_m2": 0.8933, "perfect_crystal's_ballistic_conductance_per_fOhm_m2": 1.73, "percent_of_channels_reflected": 48.5, "program's_estimate_of_the_k_sum's_error_in_the_conductance_percent": 0.8}, "LAK": {"specific_resistance_fOhm_m2": 0.55, "conductance_per_fOhm_m2": 0.8918, "perfect_crystal's_ballistic_conductance_per_fOhm_m2": 1.75, "percent_of_channels_reflected": 49.0, "program's_estimate_of_the_k_sum's_error_in_the_conductance_percent": 0.8}}, "range_across_methods_as_percent_of_their_mean": 1.2, "resistivity_that_one_such_boundary_across_a_line_every_10_nm_would_add_uOhm_cm": {"r²SCAN": 5.44, "PBEsol": 5.43, "LAK": 5.5}, "copper_calculated_likewise": {"boundary": "Σ5 (210)[001] symmetric tilt boundary", "specific_resistance_fOhm_m2": {"r²SCAN": 0.142, "PBEsol": 0.14, "LAK": 0.146}, "this_boundary's_over_that": {"r²SCAN": 3.8, "PBEsol": 3.9, "LAK": 3.8}}, "the_boundary": {"about": "In r²SCAN, for the clean boundary in the periodic bicrystal. A bond joins atoms within 3.24 Å. An atom is disturbed if its neighbours lie, as a root mean square, over a tenth of the shortest bond from their places in either grain.", "lattice_constants_A": [2.704, 2.704, 4.262], "energy_J_m2": 0.97, "excess_volume_A3_per_A2": 0.09, "repeat's_area_A2": 17.1, "the_boundary's_plane_is": "a mirror", "disturbed_atoms_per_nm2": 11.7, "net_bonds_missing_per_nm2": 0.0, "shortest_distances_A": {"bicrystal": {"Ru–Ru": 2.53}, "bulk": {"Ru–Ru": 2.64}}}, "its_electrons": {"method": "r²SCAN", "percent_reflected_at_0.15_eV_below_the_Fermi_level_at_it_and_0.15_eV_above": [47, 49, 49], "least_and_most_Bader_charge_e": {"between_the_crystals": {"Ru": [-0.01, 0.01]}, "in_the_lower_crystal": {"Ru": 0.0}}}, "structure": {"repeat_in_the_plane_A": [[2.7041, 0.0, 0.0], [0.0, 6.3328, 0.0]], "lower_crystal": {"fills_the_heights_below_A": 3.195, "vectors_A": [[-2.7041, 0.0, 0.0], [0.0, -6.3328, 0.0], [1.3521, 1.732, 1.5762]], "atoms_A": [["Ru", 0.0, 4.461, 6.084], ["Ru", 1.352, 3.604, 8.186]]}, "atoms_between_A": [["Ru", 0.0, 4.742, 3.453], ["Ru", 1.352, 2.734, 4.509], ["Ru", 1.352, 0.147, 5.028], ["Ru", 0.0, 4.465, 6.075], ["Ru", 0.0, 1.87, 6.61], ["Ru", 1.352, 6.191, 7.669], ["Ru", 1.352, 3.601, 8.163], ["Ru", 0.0, 1.61, 9.242], ["Ru", 0.0, 5.359, 9.775], ["Ru", 1.352, 3.365, 10.742], ["Ru", 1.352, 0.637, 11.383], ["Ru", 0.0, 2.488, 12.694], ["Ru", 0.0, 5.076, 12.694], ["Ru", 1.352, 0.637, 14.005], ["Ru", 1.352, 3.365, 14.646], ["Ru", 0.0, 5.359, 15.613], ["Ru", 0.0, 1.61, 16.146], ["Ru", 1.352, 3.601, 17.225], ["Ru", 1.352, 6.191, 17.719], ["Ru", 0.0, 1.87, 18.778], ["Ru", 0.0, 4.465, 19.313], ["Ru", 1.352, 0.147, 20.36], ["Ru", 1.352, 2.734, 20.879], ["Ru", 0.0, 4.742, 21.935]], "upper_crystal": {"fills_the_heights_above_A": 22.193, "vectors_A": [[2.7041, 0.0, 0.0], [0.0, 6.3328, 0.0], [-1.3521, -1.732, 1.5762]], "atoms_A": [["Ru", 0.0, 1.872, 18.778], ["Ru", -1.352, 2.729, 20.88]]}}, "notes_on_the_results": {"doubts": ["In the transmission's longer slab r²SCAN leaves a force of 0.14 eV/Å on a relaxed atom."]}, "run_times": ["r²SCAN relaxation between two leads, in our DFT code (42 atoms): 48 s on 16 vCPUs (AMD EPYC).", "r²SCAN transmission in our DFT code (62 atoms): 77 s on one H200.", "PBEsol transmission in our DFT code (62 atoms): 52 s on one H200.", "LAK transmission in our DFT code (62 atoms): 80 s on one H200."]}